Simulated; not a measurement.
{"formula": "RbTiSe2S", "space_group": "P-1", "property": "electric field gradients and quadrupole couplings", "method": {"name": "r²SCAN+rVV10", "program": "dft", "known_error": "In our tests on 74 crystals, 83 quadrupole couplings of various elements lay typically 10% from the measured ones, and within 25% four times in five, though small ones can be far off."}, "notes": ["The gradients are for atoms at rest. Vzz is the tensor's principal value of largest size. A coupling is the size of eQVzz/h, for the isotope's tabulated quadrupole moment Q (Stone, IAEA, INDC(NDS)-0833, 2021). A site's number counts its element's sites in the structure's order."], "caution": "The crystal's structure or ground state is in some doubt; see the notes after the results.", "values": {"sites": {"Rb": {"Vzz_1e21_V_per_m2": 3.16, "asymmetry": 0.07, "isotope": "87Rb", "quadrupole_coupling_size_MHz": 10.2, "highest_NQR_line_MHz": 5.11}, "Ti": {"Vzz_1e21_V_per_m2": 3.24, "asymmetry": 0.26, "Vzz_axis": "at 81° to its shortest bond (to S)", "isotope": "49Ti", "quadrupole_coupling_size_MHz": 19.4, "highest_NQR_line_MHz": 4.12}, "Se1": {"Vzz_1e21_V_per_m2": 49.1, "asymmetry": 0.22}, "Se2": {"Vzz_1e21_V_per_m2": 5.66, "asymmetry": 0.08}, "S": {"Vzz_1e21_V_per_m2": 1.51, "asymmetry": 0.59, "isotope": "33S", "quadrupole_coupling_size_MHz": 2.53, "highest_NQR_line_MHz": 1.34}}}, "structure": {"cell": {"a": 6.408, "b": 6.434, "c": 7.959, "alpha": 92.83, "beta": 113.67, "gamma": 110.42}, "sites": [["Rb", "2i", 0.2395, 0.1641, 0.3915], ["Ti", "2i", 0.2178, 0.5121, 0.9357], ["Se", "2i", 0.1992, 0.6195, 0.6293], ["Se", "2i", 0.3354, 0.1966, 0.9702], ["S", "2i", 0.2168, 0.6653, 0.2057]], "relaxed_in": "r²SCAN+rVV10", "starting_structure": "a guess, made by putting other elements into another crystal's structure, and relaxing or resizing it with learned potentials"}, "ground_state": {"method": "r²SCAN+rVV10", "program": "dft", "energy_above_hull_meV_per_atom": 14, "magnetic_order": "none"}, "notes_on_the_results": {"notes": ["The remaining notes are on the crystal's structure and ground state.", "The crystal's relaxation moved far from the starting structure.", "At its size, the gap in r²SCAN+rVV10 is typically 20 to 40% too narrow, by our tests, and can be under half the real one."]}, "run_times": {"this_property": ["r²SCAN+rVV10 single point with electric field gradients (10 atoms, 144 k-points): 17 s on 16 vCPUs (Intel Xeon)."]}}